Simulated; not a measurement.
{"formula": "GaN", "space_group": "P6_3mc", "property": "the elastic constants, and the bulk, shear and Young's moduli", "method": {"name": "small strains, starting from the crystal as relaxed in vdW-DF3-opt2", "program": "VASP 6.6.1", "run_in": "vdW-DF3-opt2", "as_run": ["VASP strained the relaxed crystal, in vdW-DF3-opt2."], "in_general": "The cell is strained slightly along each independent direction, its atoms are relaxed, and the elastic constants are read from the stresses, in the ground state's own method and magnetic order. The moduli are Hill's means for a dense polycrystal at 0 K. They say how a perfect crystal gives at first, and nothing of when it yields or breaks. Our DFT code, VASP or ABINIT gives the forces and stresses, and our own scripts fit the constants to them. Outside our DFT code they also relax the atoms, and they correct VASP's stress for its cutoff."}, "notes": ["VASP strained the relaxed crystal, in vdW-DF3-opt2."], "structure": {"cell": {"a": 3.201, "c": 5.22}, "sites": [["Ga", "2b", "1/3", "2/3", 0], ["N", "2b", "1/3", "2/3", 0.3763]], "relaxed_in": "vdW-DF3-opt2", "starting_structure": "a calculated one from the Materials Project"}, "values": {"bulk_modulus_in_GPa": 179, "shear_modulus_in_GPa": 106, "Young's_modulus_in_GPa": 265}, "notes_on_the_results": {"notes": ["Elastic constants in GPa (atoms relaxed under strains of about 1%, x along a and y in the plane of a and b): C₁₁ = 334, C₁₂ = 120, C₁₃ = 84.4, C₃₃ = 368, C₄₄ = 89.9.", "A polycrystal, by Hill's mean: bulk modulus 179 GPa, shear modulus 106 GPa, Young's modulus 265 GPa, Poisson's ratio 0.25."]}, "run_times": {"this_calculation": ["The learned potential PET-OMat, finite-difference Hessian to precondition DFT's relaxation, 4 runs (4 atoms): 6 to 7 s each on 4 vCPUs (AMD EPYC), summing to 25 s.", "VASP, vdW-DF3-opt2 relaxation in a fixed cell for the elastic constants, 4 runs (4 atoms, 486 k-points): from 39 s (2 steps) to 78 s (3 steps) on 16 vCPUs, summing to 4.0 min.", "Together these used 65 vCPU-minutes."]}}